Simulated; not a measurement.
{"formula": "LaIrPO", "space_group": "P4/nmm", "property": "band gap", "method": {"name": "HSE06, without phonons or spin–orbit coupling, but for the values that name the coupling", "program": "dft", "known_error": "In our tests HSE06 closed several narrow gaps, of up to 0.3 eV, and an optical one of 0.75 eV. A zero can also be false where the real crystal has a lower symmetry."}, "notes": ["The calculation keeps the crystal's symmetry, so it could miss a gap that needs orbitals or charges to order, or atoms to pair."], "values": {"band_gap_eV": 0.0, "band_gap_with_spin_orbit_eV": 0.0}, "structure": {"origin_choice": 2, "cell": {"a": 3.999, "c": 8.685}, "sites": [["La", "2c", 0.25, 0.25, 0.3554], ["Ir", "2a", 0.75, 0.25, 0], ["P", "2c", 0.25, 0.25, 0.8534], ["O", "2b", 0.75, 0.25, 0.5]], "relaxed_in": "r²SCAN", "starting_structure": "a calculated one from the Alexandria database"}, "ground_state": {"method": "r²SCAN", "program": "dft", "energy_above_hull_meV_per_atom": 0, "band_gap_eV": 0.0, "band_gap_with_spin_orbit_eV": 0.0, "magnetic_order": "none"}, "notes_on_the_results": {"notes": ["When HSE06 is made self-consistent with spin–orbit coupling, there is still no gap."]}, "run_times": {"this_property": ["HSE06 single point with band energies (8 atoms, 147 k-points, bands at 10 k-points): 2.2 min on 16 vCPUs (AMD EPYC).", "HSE06 single point (8 atoms, 147 k-points): 40 s on 16 vCPUs (AMD EPYC).", "r²SCAN+SOC single point with band energies (8 atoms, 196 k-points, with a search for the band edges over many further k-points): 11 s on 16 vCPUs (AMD EPYC).", "HSE06+SOC single point with band energies (8 atoms, 147 k-points, bands at 3 k-points): 8.3 min on 16 vCPUs (AMD EPYC).", "Together these used 3.0 vCPU-hours."]}}